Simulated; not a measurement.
{"material": "amorphous Hf₆₃Si₃₁Al₆ oxide", "family": "amorphous high-κ oxides", "design": {"base": "Hf", "second": "Si", "second_percent": 31, "third": "Al", "third_percent": 6, "fourth": null, "fourth_percent": 0, "nitrogen": 0}, "nominal_atomic_percent": {"Al": 2.02, "Hf": 21.21, "O": 66.33, "Si": 10.44}, "method": "One cell of this glass, which learned potentials quenched from the melt and DFT then relaxed. One cell's values scatter about the glass's. Springs kept the hot anions from pairing. So fast a quench leaves more disorder than a real glass has, and the composition may really crystallise or unmix. VASP then calculated the cells in r²SCAN+rVV10 at one k-point, without spin. A cell counts as relaxed if no force is over 0.15 eV/Å. A learned potential proposes how the ions follow a strain or a field, and directions in which it slides are pinned. That can leave one cell's modulus a fifth too high. The moduli are Voigt's averages, an upper bound. Neighbours are counted within 1.32 times the cation's usual distance to its three nearest anions, and their means are over the cations. The mean bond length averages each kind of bond's median. The formation energy is from the elements' crystals and molecules, whose runs had their own cutoff and k-meshes, with no correction. The electrons' responses are plain r²SCAN's. The spectrum is of independent electrons on a finer mesh, with the empty bands raised by HSE06's shift. Tauc's line is fitted where α is 30,000 to 200,000 per cm, and no gap is given where it ends well below the cells' lowest transitions. The index is at 633 nm, from ε∞ in a finite field, with that spectrum's dispersion.", "check_against_measurements": {"summary": "Against measurements on dense films and bulk glasses of oxides and oxynitrides, this method's mean error, and its root-mean-square error in a change, were: density 1% low and 5% (45 cases); Young's modulus 18% low and 21% (29 cases); index 1% high and 3% (34 cases); dielectric constant κ 3% low and 37% (76 cases); Tauc gap 13% low and 23% (31 cases, and 1 with no value). Over amorphous materials of all sorts, they were 1% high and 2% for 50 bond lengths, and 1% high and 13% for 53 coordination numbers. No formation energy or thermal conductivity was compared.", "properties": {"density": {"bar": "met", "least_change_taken_as_resolved": "12%"}, "Young's modulus": {"bar": "missed, with an error in a change of 21% (23% among films), against a bar of 11% and 64% for predicting no change", "least_change_taken_as_resolved": "26%"}, "refractive index": {"bar": "missed, with an error in a change of 4.1% among films, against a bar of 3.5% and 19% for predicting no change", "least_change_taken_as_resolved": "7%"}, "dielectric constant κ": {"bar": "missed, with an error in a change of 37% (45% among films), against a bar of 15% and 90% for predicting no change", "least_change_taken_as_resolved": "57%"}, "Tauc gap": {"bar": "missed, with an error in a change of 23%, against a bar of 9% and 39% for predicting no change", "least_change_taken_as_resolved": "26%"}, "mean bond length": {"bar": "missed, with an error in a change of 2.7% among films, against a bar of 2% and 22% for predicting no change", "least_change_taken_as_resolved": "4%"}, "mean coordination number": {"bar": "missed, with an error in a change of 13% (15% among films), against a bar of 10% and 69% for predicting no change", "least_change_taken_as_resolved": "17%"}}}, "atoms_in_the_cell": {"Al": 2, "Hf": 21, "O": 65, "Si": 10}, "density_g_per_cm3": 6.764, "youngs_modulus_gpa": 109.38, "mean_coordination": 5.424, "mean_bond_length_angstrom": 1.982, "formation_energy_ev_per_atom": -3.436, "static_dielectric_constant": 11.174, "refractive_index": 1.873, "tauc_gap_ev": 6.032, "bulk_modulus_gpa": 83.528, "shear_modulus_gpa": 42.668, "electronic_dielectric_constant": 3.427, "hse06_gap_between_levels_at_gamma_ev": 5.915, "failures": [], "structure_from_the_learned_potential": {"cubic_cell_side_angstrom": 10.843, "positions_angstrom": {"Al": [[2.477, 4.935, 3.439], [0.93, 3.238, 9.79]], "Hf": [[10.714, 6.656, 4.553], [7.629, 7.54, 2.475], [6.593, 3.928, 1.864], [8.814, 9.397, 6.91], [4.578, 6.996, 3.032], [3.19, 5.808, 6.533], [5.918, 10.787, 9.029], [8.892, 1.129, 8.774], [1.174, 0.338, 8.562], [1.192, 9.526, 5.652], [3.806, 2.234, 10.585], [6.899, 1.646, 5.771], [4.154, 10.646, 5.961], [1.865, 2.066, 5.16], [4.461, 7.617, 9.01], [4.673, 9.585, 0.986], [9.348, 2.418, 0.99], [7.837, 7.787, 9.552], [9.596, 1.527, 4.47], [0.603, 7.396, 7.933], [8.183, 4.559, 6.862]], "O": [[8.331, 1.209, 10.646], [7.676, 3.931, 0.067], [8.406, 2.991, 5.456], [3.33, 5.551, 1.956], [7.855, 9.859, 8.898], [0.737, 2.26, 3.497], [7.064, 8.582, 6.521], [0.716, 4.277, 8.268], [5.945, 10.695, 4.972], [3.194, 8.747, 10.496], [1.347, 6.697, 6.122], [6.275, 6.89, 8.856], [3.986, 4.224, 7.508], [3.051, 3.324, 3.78], [0.031, 2.513, 6.181], [9.884, 0.901, 2.425], [10.167, 10.702, 7.827], [4.831, 7.069, 6.741], [0.4, 0.321, 4.917], [8.549, 5.603, 8.845], [5.128, 2.236, 8.952], [9.465, 7.931, 8.282], [1.876, 4.071, 5.903], [10.742, 1.819, 9.187], [0.843, 5.407, 3.462], [7.722, 9.384, 3.231], [8.649, 0.308, 5.78], [3.495, 1.014, 4.235], [1.069, 8.348, 1.303], [4.795, 1.821, 6.391], [0.871, 7.417, 9.864], [0.599, 2.067, 0.892], [5.695, 8.059, 1.732], [4.844, 3.895, 0.551], [5.794, 9.028, 10.154], [3.099, 9.196, 5.265], [7.595, 1.164, 3.755], [6.43, 3.502, 6.895], [3.394, 1.765, 1.666], [2.277, 0.6, 6.656], [0.958, 8.414, 3.849], [1.55, 10.667, 2.392], [8.392, 3.296, 2.458], [8.246, 7.523, 0.608], [1.062, 10.129, 10.204], [1.383, 9.186, 7.665], [2.292, 1.914, 9.358], [10.27, 8.405, 5.905], [8.618, 3.195, 8.475], [4.14, 6.249, 10.416], [6.283, 5.74, 2.514], [5.897, 7.568, 4.395], [4.657, 9.913, 7.817], [7.247, 6.03, 6.06], [5.616, 10.741, 2.345], [3.514, 5.974, 4.467], [10.146, 3.94, 10.546], [2.753, 6.846, 8.172], [2.433, 4.06, 10.671], [7.107, 1.013, 7.677], [5.485, 2.738, 3.086], [4.746, 0.431, 10.627], [10.123, 5.091, 6.171], [9.02, 6.741, 3.605], [3.341, 8.682, 2.508]], "Si": [[5.007, 3.012, 7.525], [6.258, 7.305, 5.97], [1.728, 9.045, 2.57], [3.616, 5.026, 0.409], [1.542, 8.643, 10.626], [3.984, 2.133, 3.112], [0.436, 4.017, 6.711], [6.748, 10.634, 3.484], [8.742, 4.279, 9.733], [0.67, 1.178, 2.239]]}}, "structure_relaxed_by_dft": {"cubic_cell_side_angstrom": 10.794, "positions_angstrom": {"Al": [[2.47, 4.896, 3.44], [0.937, 3.208, 9.784]], "Hf": [[10.651, 6.626, 4.528], [7.594, 7.489, 2.457], [6.578, 3.905, 1.88], [8.766, 9.376, 6.851], [4.554, 6.958, 3.021], [3.16, 5.782, 6.511], [5.906, 10.755, 8.995], [8.844, 1.129, 8.721], [1.159, 0.318, 8.521], [1.18, 9.471, 5.647], [3.801, 2.222, 10.536], [6.854, 1.658, 5.708], [4.146, 10.569, 5.941], [1.854, 2.035, 5.144], [4.442, 7.602, 8.943], [4.651, 9.526, 0.975], [9.307, 2.416, 0.971], [7.796, 7.766, 9.509], [9.555, 1.55, 4.416], [0.566, 7.303, 7.918], [8.138, 4.546, 6.822]], "O": [[8.248, 1.228, 10.592], [7.649, 3.927, 0.083], [8.371, 3.004, 5.412], [3.321, 5.503, 1.962], [7.841, 9.847, 8.86], [0.744, 2.264, 3.462], [6.99, 8.576, 6.524], [0.721, 4.272, 8.255], [5.928, 10.647, 4.936], [3.166, 8.721, 10.435], [1.34, 6.701, 6.084], [6.247, 6.85, 8.797], [3.959, 4.21, 7.511], [3.048, 3.288, 3.791], [0.026, 2.501, 6.164], [9.861, 0.9, 2.371], [10.123, 10.67, 7.746], [4.787, 7.053, 6.713], [0.42, 0.334, 4.881], [8.52, 5.612, 8.811], [5.124, 2.211, 8.915], [9.415, 7.92, 8.232], [1.871, 4.057, 5.883], [10.681, 1.809, 9.164], [0.838, 5.37, 3.457], [7.71, 9.341, 3.193], [8.607, 0.329, 5.726], [3.475, 0.969, 4.223], [1.058, 8.285, 1.306], [4.748, 1.807, 6.361], [0.848, 7.34, 9.838], [0.629, 2.091, 0.851], [5.681, 8.013, 1.722], [4.847, 3.871, 0.557], [5.801, 8.983, 10.108], [3.089, 9.127, 5.242], [7.574, 1.167, 3.702], [6.388, 3.499, 6.843], [3.372, 1.757, 1.664], [2.264, 0.556, 6.631], [0.947, 8.377, 3.836], [1.562, 10.62, 2.362], [8.39, 3.286, 2.475], [8.225, 7.451, 0.598], [1.006, 10.068, 10.167], [1.346, 9.112, 7.654], [2.288, 1.884, 9.309], [10.188, 8.373, 5.839], [8.569, 3.2, 8.438], [4.139, 6.25, 10.392], [6.261, 5.707, 2.524], [5.873, 7.561, 4.371], [4.625, 9.854, 7.809], [7.209, 6.024, 6.025], [5.581, 10.702, 2.326], [3.506, 5.937, 4.461], [10.113, 3.947, 10.503], [2.726, 6.803, 8.156], [2.444, 4.039, 10.614], [7.066, 1.014, 7.612], [5.477, 2.709, 3.107], [4.721, 0.421, 10.587], [10.087, 5.095, 6.168], [8.943, 6.668, 3.617], [3.329, 8.638, 2.494]], "Si": [[4.978, 2.997, 7.491], [6.216, 7.291, 5.947], [1.719, 9.001, 2.56], [3.62, 5.01, 0.408], [1.515, 8.585, 10.578], [3.974, 2.095, 3.113], [0.438, 4.003, 6.698], [6.728, 10.583, 3.45], [8.71, 4.288, 9.696], [0.698, 1.188, 2.194]]}}, "run_times": ["melt and quench on the learned potential PET-MAD-S 1.6 (with VASP's single points, to correct its pressure), 6 runs (98 to 101 atoms): 4,834 to 5,392 s each on 4 vCPUs (AMD EPYC).", "r²SCAN+rVV10 relaxation in VASP, 6 runs (98 to 101 atoms): 400 to 547 s each on 16 vCPUs (AMD EPYC).", "r²SCAN response to a field in VASP, 4 runs (98 to 101 atoms): 1,226 to 2,034 s each on 16 vCPUs (AMD EPYC, Intel Xeon).", "r²SCAN response to a field in VASP (again, by damped steps, as the Born charges had missed their sum rule) (98 atoms): 2,363 s on 16 vCPUs (AMD EPYC).", "r²SCAN+rVV10 force constants in VASP, 4 runs (98 to 101 atoms): 669 to 955 s each on 16 vCPUs (AMD EPYC).", "r²SCAN+rVV10 elastic constants in VASP, 6 runs (98 to 101 atoms): 675 to 1,462 s each on 16 vCPUs (AMD EPYC, Intel Xeon).", "HSE06 levels in VASP, 4 runs (98 to 101 atoms): 233 to 296 s each on 16 vCPUs (AMD EPYC, Intel Xeon).", "r²SCAN optical spectrum in VASP, 4 runs (98 to 101 atoms): 383 to 879 s each on 16 vCPUs (AMD EPYC, Intel Xeon)."]}